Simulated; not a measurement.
{"formula": "Na2CaHfS4", "space_group": "P2/m", "property": "relaxed structure and formation energy", "method": {"name": "r²SCAN", "program": "dft", "known_error": "On compounds other than oxides and halides in our tests, it missed measured formation enthalpies by 0.06 eV per atom and volumes by 1.6% on average. Its competing phases and elements may have used any of our builds. Put on one zero, their energies agreed within 0.13 meV per atom in nine of ten, but about one magnetic run in fifty ended in another state."}, "notes": ["A learned potential took the relaxation's first steps, and DFT finished it. No distortion of lower symmetry was looked for, except any that an order of spins or orbitals brings, so the crystal may be unstable against one.", "The values with spin–orbit coupling rest on a further run, with no atom moved. All the others leave it out.", "The hull is built from a list of measured and predicted phases of these elements, in the same method. Most of those were relaxed by a learned potential and then loosely by DFT, which in a few left the potential's cell as it was.", "In our tests the cohesive energies of 22 transition metals missed by 0.4 eV per atom on average, and a compound carries its elements' errors in proportion.", "A label such as Na1 counts that element's sites, in the structure's order.", "The formation energy is relative to bcc Na, fcc Ca, hcp Hf and orthorhombic S₈.", "Our list of phases has no other structure of this formula, so none was compared.", "The gap in r²SCAN is typically 20 to 30% too narrow, by our tests."], "values": {"formation_energy_eV_per_atom": -1.873, "energy_above_hull_meV_per_atom": 33, "cohesive_energy_eV_per_atom": 4.67, "band_gap_eV": 1.61, "gap_is_direct": true, "least_direct_gap_eV": 1.61, "density_g_per_cm3": 3.8, "volume_Å3_per_atom": 21.48, "magnetic_order": "none", "formation_energy_with_spin_orbit_eV_per_atom": -1.871, "band_gap_with_spin_orbit_eV": 1.61, "least_direct_gap_with_spin_orbit_eV": 1.61, "dimensions_of_bonding": 3, "is_polar": false, "nearest_neighbours_Å": {"Hf–S": 2.53, "Ca–S": 2.77, "Na–S": 2.8}, "neighbours": {"Na1": "6 S (4 at 2.96 and 2 at 3.03 Å) [NaS₆ octahedron, angles 81 to 99°]", "Na2": "6 S (2 at 2.80 and 4 at 2.82 Å) [NaS₆ octahedron, angles 81 to 99°]", "Ca": "6 S (4 at 2.77 and 2 at 2.78 Å) [CaS₆ octahedron, angles 82 to 98°]", "Hf": "6 S (2 at 2.53 and 4 at 2.61 Å) [HfS₆ octahedron, angles 85 to 95°]", "S1": "1 Hf at 2.53 Å, 2 Ca at 2.77 Å and 3 Na (2 at 2.82 and 1 at 3.03 Å)", "S2": "2 Hf at 2.61 Å, 1 Ca at 2.78 Å and 3 Na (1 at 2.80 and 2 at 2.96 Å)"}, "shortest_distances_of_other_pairs_Å": {"Na–Na": 3.85, "Ca–Ca": 3.85, "Hf–Hf": 3.85, "Ca–Hf": 3.9, "Na–Ca": 3.96, "Na–Hf": 3.96}, "lowest_mixture_of_other_formulas": [{"formula": "Na2HfS3", "space_group": "C2/m", "share_of_atoms": 0.75, "formation_energy_eV_per_atom": -1.72, "structure_is_by_analogy": true}, {"formula": "CaS", "space_group": "Fm-3m", "share_of_atoms": 0.25, "formation_energy_eV_per_atom": -2.461, "structure_is_from": "the Materials Project"}], "energy_above_that_mixture_meV_per_atom": 33}, "structure": {"cell": {"a": 6.792, "b": 3.847, "c": 6.926, "beta": 108.32}, "sites": [["Na", "1a", 0, 0, 0], ["Na", "1e", 0.5, 0.5, 0], ["Ca", "1f", 0, 0.5, 0.5], ["Hf", "1g", 0.5, 0, 0.5], ["S", "2m", 0.2682, 0, 0.7242], ["S", "2n", 0.2797, 0.5, 0.2804]], "relaxed_in": "r²SCAN", "before_relaxation": {"source": "a calculated one from the Alexandria database", "space_group": "P2/m", "cell": {"a": 6.82, "b": 3.859, "c": 6.987, "beta": 108.22}, "sites": [["Na", "1a", 0, 0, 0], ["Na", "1e", 0.5, 0.5, 0], ["Ca", "1f", 0, 0.5, 0.5], ["Hf", "1g", 0.5, 0, 0.5], ["S", "2m", 0.2682, 0, 0.7227], ["S", "2n", 0.2808, 0.5, 0.2821]]}}, "notes_on_the_results": {"notes": ["Through its 6 S, Na1 shares edges with 6 Na, 4 Ca and 2 Hf, and corners with 6 Hf. Through its 6 S, Na2 shares edges with 6 Na, 2 Ca and 4 Hf, and corners with 6 Ca. Through its 6 S, Ca shares edges with 6 Na, 2 Ca and 4 Hf, and corners with 6 Na. Through its 6 S, Hf shares edges with 6 Na, 4 Ca and 2 Hf, and corners with 6 Na.", "No moments survive from a start with parallel spins.", "The band gap is direct, at Γ."]}, "run_times": {"relaxation_and_ground_state": ["The learned potential PET-MAD, first guess at the structure, which DFT may not use (8 atoms): 9 s on 4 vCPUs (Intel Xeon).", "r²SCAN single point, 3 runs (8 atoms): from 6 s (36 k-points) to 20 s (240 k-points) on 4 vCPUs (Intel Xeon), summing to 41 s.", "r²SCAN relaxation (8 atoms, 54 k-points, 5 steps): 11 s on 4 vCPUs (Intel Xeon).", "r²SCAN single point with band energies, 2 runs (8 atoms, 54 k-points): 9 s (bands at 5 k-points) and 15 s (bands at 127 k-points) on 4 vCPUs (Intel Xeon).", "r²SCAN+SOC single point with band energies (8 atoms, 36 k-points, bands at 12 k-points): 18 s on 4 vCPUs (Intel Xeon).", "Together these used 6.9 vCPU-minutes."]}}